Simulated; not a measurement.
{"formula": "BiPtTe", "space_group": "P2_13", "property": "relaxed structure and formation energy", "method": {"name": "r²SCAN+rVV10", "program": "dft", "known_error": "On compounds with a large volume per atom in our tests, it missed measured formation enthalpies by 0.06 eV per atom and volumes by 1.7% on average. Its competing phases and elements may have used any of our builds. Put on one zero, their energies agreed within 0.13 meV per atom in nine of ten, but about one magnetic run in fifty ended in another state."}, "notes": ["A learned potential took the relaxation's first steps, and DFT finished it. No distortion of lower symmetry was looked for, except any that an order of spins or orbitals brings, so the crystal may be unstable against one.", "The values with spin–orbit coupling rest on a further run, with no atom moved. All the others leave it out. In our tests on four compounds of Pb, formation energies lay 0.12 eV per atom below measured enthalpies on average without the coupling, and 0.03 below with it.", "The hull is built from a list of measured and predicted phases of these elements, in the same method. Most of those were relaxed by a learned potential and then loosely by DFT, which in a few left the potential's cell as it was.", "In our tests the cohesive energies of 22 transition metals missed by 0.4 eV per atom on average, and a compound carries its elements' errors in proportion.", "Without spin–orbit coupling, which lowers free atoms of Tl, Pb, Bi and Po, the cohesive energy is too high.", "The states at the Fermi level are averaged over about 0.1 eV.", "The formation energy is relative to rhombohedral Bi, fcc Pt and trigonal Te."], "values": {"formation_energy_eV_per_atom": -0.368, "energy_above_hull_meV_per_atom": 0, "cohesive_energy_eV_per_atom": 4.09, "band_gap_eV": 0.0, "states_at_fermi_level_per_eV_per_atom": 0.46, "unenhanced_sommerfeld_coefficient_mJ_per_K2_per_mol_of_atoms": 1.09, "density_g_per_cm3": 11.8, "volume_Å3_per_atom": 24.95, "magnetic_order": "none", "formation_energy_with_spin_orbit_eV_per_atom": -0.3, "band_gap_with_spin_orbit_eV": 0.0, "states_at_fermi_level_with_spin_orbit_per_eV_per_atom": 0.49, "dimensions_of_bonding": 3, "is_polar": false, "nearest_neighbours_Å": {"Pt–Te": 2.74, "Bi–Pt": 2.79}, "neighbours": {"Bi": "3 Pt at 2.79 Å and 7 Te (1 at 2.99, 3 at 3.69 and 3 at 3.74 Å)", "Pt": "3 Te at 2.74 Å and 3 Bi at 2.79 Å", "Te": "3 Pt at 2.74 Å and 7 Bi (1 at 2.99, 3 at 3.69 and 3 at 3.74 Å)"}, "lowest_mixture_of_other_formulas": [{"formula": "BiPt2Te3", "space_group": "P-3m1", "share_of_atoms": 0.667, "formation_energy_eV_per_atom": -0.394, "structure_is_from": "Alexandria"}, {"formula": "PtBi2", "space_group": "Pbca", "share_of_atoms": 0.333, "formation_energy_eV_per_atom": -0.274, "structure_is_from": "the Materials Project"}], "energy_above_that_mixture_meV_per_atom": -14}, "measured": ["Measured on PtBiTe (pyrite type): band gap 0 eV (a metal, no gap).", "Measured on PtBiTe (maslovite, Pa-3): density 11.81 g/cm³.", "Measured on PtBiTe (maslovite, Pa-3): density 11.81 g/cm³ (calculated from X-ray cell)."], "structure": {"cell": {"a": 6.69}, "sites": [["Bi", "4a", 0.3688, 0.3688, 0.3688], ["Pt", "4a", 0.0043, 0.0043, 0.0043], ["Te", "4a", 0.6268, 0.6268, 0.6268]], "relaxed_in": "r²SCAN+rVV10", "before_relaxation": {"source": "a calculated one from the Materials Project", "space_group": "P2_13", "cell": {"a": 6.722}, "sites": [["Bi", "4a", 0.3689, 0.3689, 0.3689], ["Pt", "4a", 0.0045, 0.0045, 0.0045], ["Te", "4a", 0.6264, 0.6264, 0.6264]]}}, "notes_on_the_results": {"notes": ["Through its 7 Te, Bi shares faces with 6 Bi and 1 Pt, edges with 6 Bi and 6 Pt, and corners with 12 Bi and 6 Pt. Through its 3 Te, Pt shares a face with 1 Bi, edges with 6 Bi, and corners with 6 Bi and 6 Pt (Pt–Te–Pt 117°).", "An estimate puts this formula's other structure higher. It rests on a stored DFT result in the DFT code's r²SCAN, shifted by a fit to the scale of the DFT code's r²SCAN+rVV10. Only the shift depends on a structure that a learned potential relaxed. The nearest is in space group P3m1, and is estimated to lie about 20 meV per atom higher.", "The relaxed crystal is itself among the listed phases, one from the Materials Project, and the Materials Project or the COD lists a sample in its space group.", "No lower state came from starting with parallel or opposed spins."]}, "run_times": {"relaxation_and_ground_state": ["r²SCAN+rVV10 single point, 8 runs: from 9 s (12 atoms, 32 k-points, spin-polarised) to 74 s (24 atoms, 64 k-points, spin-polarised, light settings) on 4 vCPUs, summing to 3.9 min.", "r²SCAN+rVV10 single point, 3 runs: from 8 s (12 atoms, 432 k-points) to 13 s (24 atoms, 4×4×4 k-mesh, spin-polarised, light settings) on 16 vCPUs (AMD EPYC), summing to 34 s.", "r²SCAN+rVV10 single point (24 atoms, 54 k-points, spin-polarised, light settings): 4 s on one H100 GPU.", "r²SCAN+rVV10 relaxation (12 atoms, 128 k-points, 5 steps): 10 s on 16 vCPUs (AMD EPYC).", "r²SCAN+rVV10 single point with band energies (12 atoms, 250 k-points, bands at 58 k-points): 29 s on 4 vCPUs (AMD EPYC 9R45).", "r²SCAN+rVV10 single point with density of states (12 atoms, 54 k-points, 432-point k-mesh for the density of states): 21 s on 4 vCPUs (Intel Xeon 6975P-C).", "r²SCAN+rVV10+SOC single point with density of states (12 atoms, 54 k-points, 432-point k-mesh for the density of states): 4 s on one H100 GPU.", "Together these used 31 vCPU-minutes and 7 s of an H100."]}}